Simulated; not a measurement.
{"formula": "RbBiCo2Cl8", "space_group": "R-3", "property": "refractive index and optical absorption", "method": {"name": "r²SCAN+U+rVV10 by independent particles, moved to HSE06's gap, without excitons, local fields, phonons or spin–orbit coupling", "program": "dft", "known_error": "We have no test on magnets, and in our tests on 54 other crystals with direct gaps over 1.2 eV, it missed the refractive index measured below the gap by 3% on average."}, "notes": ["In a magnet one shift for all transitions is crude, and those within an ion's own shell, which colour many such crystals, are missing. If p, d or f levels of Bi form a band edge, spin–orbit coupling mixes them, which can brighten a weak or forbidden transition, though not one that parity forbids.", "Spin–orbit coupling, which is left out, narrows the band gap by an estimated 0.59 eV, and may move the onsets by as much.", "The onsets share the error of HSE06's gap. In our tests on 44 magnetic insulators of 3d metals, HSE06 missed the measured gap, mostly an edge of absorption, by 0.7 eV on average, and was usually too wide.", "Coordinates of k are in the reciprocal axes of the conventional cell.", "The remaining notes are on the crystal's structure and ground state.", "In our tests on five chlorides and bromides, the gap in r²SCAN with a U was up to 1.5 eV too narrow.", "With spin–orbit coupling a gap in r²SCAN+U+rVV10 is usually too narrow, so it needn't be nearer the real one than the gap without.", "r²SCAN+U+rVV10 can choose the wrong magnetic order, or give one to a crystal that really has none."], "structure": {"cell": {"a": 6.391, "c": 27.265}, "sites": [["Rb", "3a", 0, 0, 0], ["Bi", "3b", 0, 0, 0.5], ["Co", "6c", 0, 0, 0.2523], ["Cl", "6c", 0, 0, 0.333], ["Cl", "18f", 0.0162, 0.3564, 0.5574]], "relaxed_in": "r²SCAN+U+rVV10 (U = 2.3 eV on Co)", "starting_structure": "a calculated one from the Alexandria database"}, "values": {"refractive_index_at_long_wavelengths": 1.87, "electronic_permittivity": 3.51, "refractive_index_at_589_nm": 1.93, "refractive_index_at_589_nm_by_polarisation": {"across c": 1.92, "along c": 1.94}, "birefringence_at_long_wavelengths": 0.021, "birefringence_at_589_nm": 0.026, "abbe_number": 23, "onset_of_direct_absorption_at_1_per_μm_eV": 4.11, "onset_above_band_gap_eV": 0.05, "onset_of_direct_absorption_at_10_per_μm_eV": 4.47, "direct_absorption_at_589_nm_per_μm": 0, "efficiency_of_an_ideal_solar_cell_0.5_μm_thick_by_direct_absorption_percent": 0.0}, "ground_state": {"method": "r²SCAN+U+rVV10", "program": "dft", "energy_above_hull_meV_per_atom": 64, "magnetic_order": "antiferromagnetic"}, "notes_on_the_results": {"notes": ["Every transition is moved up by 1.00 eV, which makes the least direct gap 4.09 eV, as in HSE06. The band gap in HSE06 is 4.07 eV, and without phonons nothing is absorbed between the two.", "The transition across r²SCAN+U+rVV10's least direct gap, at a point near k = (0.32, 0.33, 0.16), is forbidden or nearly so: its Kane energy 2|p|²/m is under 0.01 eV. The first transition at that point whose mean Kane energy is 1 eV or more lies 1.98 eV higher.", "The polarisations' onsets lie close together: their spread, from where one reaches 1 per μm to where all do, is 0.02 eV.", "Up to 11 eV, the mean ε₂, smoothed by 0.1 eV, has peaks of 1.6 at 4.6 eV, 4.2 at 6.0 eV, 3.8 at 6.9 eV and 2.0 at 8.5 eV."]}, "run_times": {"this_property": ["HSE06 single point with band energies (12 atoms, 25 k-points, bands at 6 k-points, spin-polarised): 47 s on 16 vCPUs (AMD EPYC).", "r²SCAN+U+rVV10 single point with independent-particle optics (12 atoms, 196 k-points, 125 bands, k·p interpolation between the k-points, spin-polarised): 64 s on 16 vCPUs (Intel Xeon).", "r²SCAN+U+rVV10 single point with independent-particle optics (12 atoms, 196 k-points, 1 k-point for the optics, 36 empty bands, spin-polarised): 1.7 min on 16 vCPUs (Intel Xeon).", "Together these used 57 vCPU-minutes."]}}